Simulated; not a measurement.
{"formula": "Ba2SnSbS5", "space_group": "Cmc2_1", "property": "plasma frequency and Fermi velocity", "method": {"name": "r²SCAN+rVV10", "program": "The DFT code and BoltzTraP2 26.3.1", "known_error": "In our tests on 28 metals, its plasma frequencies missed the measured ones by 13% in the median and were mostly too high, most of all in the magnets Fe and FeSn, at 1.7 and 2.6 times the measured."}, "notes": ["BoltzTraP2 interpolated the bands from 220 irreducible k-points. The sums over the Fermi surface are at 300 K, without spin–orbit coupling. The plasma frequency is Drude's, unscreened. All electrons are taken to have one mean free path λ, which isn't calculated. Correlations that make electrons heavier are left out."], "caution": "Some of these results are doubtful; see the notes after them.", "values": {"plasma_frequency_eV": 2.35, "rms_fermi_velocity_1e5_m_per_s": 5.3, "resistivity_times_mean_free_path_1e-16_ohm_m2": 61.7, "lowest_plasma_frequency_eV": 0.19, "highest_plasma_frequency_eV": 4.01, "resistivity_times_mean_free_path_along_best_axis_1e-16_ohm_m2": 22.2, "resistivity_times_mean_free_path_along_worst_axis_1e-16_ohm_m2": null}, "structure": {"cell": {"a": 4.486, "b": 17.929, "c": 12.176}, "sites": [["Ba", "4a", 0, 0.1144, 0], ["Ba", "4a", 0, 0.1277, 0.3821], ["Sn", "4a", 0, 0.4434, 0.237], ["Sb", "4a", 0, 0.2185, 0.6651], ["S", "4a", 0, 0.0365, 0.6538], ["S", "4a", 0, 0.2869, 0.0314], ["S", "4a", 0, 0.3143, 0.3223], ["S", "4a", 0, 0.3535, 0.6884], ["S", "4a", 0, 0.4967, 0.9174]], "relaxed_in": "r²SCAN+rVV10", "starting_structure": "a calculated one from the Alexandria database"}, "ground_state": {"method": "r²SCAN+rVV10", "program": "dft", "energy_above_hull_meV_per_atom": 58, "magnetic_order": "none"}, "notes_on_the_results": {"notes": ["The plasma frequency is 4.01 eV along a, 0.67 along c and 0.19 along b, with a root mean square of 2.35. On their own k-mesh, these sums have 0.20 states per eV and atom at the Fermi level.", "The resistivity times λ is 22.2 × 10⁻¹⁶ Ω m² along a, 298 along c and 3500 along b, with a harmonic mean of 61.7. A product of over 999 isn't given as a value, since it is only rough, and the k-mesh's noise can make it far too low.", "A plasma frequency under 0.2 eV may be mostly the k-mesh's noise.", "Its free electrons move almost only along one direction. Such a metal often opens a gap by a Peierls distortion, which needs a larger cell or less symmetry than the relaxation allows."]}, "run_times": {"this_property": ["r²SCAN+rVV10 single point with band energies, 5 runs (18 atoms, 120 k-points): from 25 s (bands at 48 k-points) to 72 s (bands at 320 k-points) on 16 vCPUs (AMD EPYC), summing to 4.6 min.", "BoltzTraP2, band interpolation and Boltzmann transport, 3 runs (18 atoms, 4 bands): from 2 s (48 irreducible k-points) to 2 s (220 irreducible k-points) on 4 vCPUs (Intel Xeon), summing to 6 s.", "Together these used 75 vCPU-minutes."]}}